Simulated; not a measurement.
{"formula": "C34H18O20Sr5", "space_group": "P-1", "property": "one free layer's structure and bands, and the energy to peel it off the crystal", "method": {"name": "r²SCAN+rVV10, with HSE06 for the gap that is marked so", "program": "dft", "known_error": "In our tests its exfoliation energies lay within the wide scatter of measurements for three crystals and 35% under the one measurement for a fourth, the gaps of 11 monolayers were on average a fifth narrower than tunnelling spectra give on a substrate (which itself narrows them), and the ionisation energies of three dichalcogenides were within 0.15 eV of the usual values on a substrate, so that with the narrow gaps their affinities came out 0.4 to 0.6 eV too large, while wide-gap BN's ionisation energy was 1.5 eV too small. Those tests were all without HSE06."}, "notes": ["Here k is in the reciprocal vectors of the layer's cell.", "The layer's values leave out spin–orbit coupling.", "The shortest contact between the crystal's layers is H–H.", "The layer was relaxed with about 14 Å of vacuum between its images, keeping its symmetry, and wasn't tested for distortions or unstable vibrations. Its cell is converged to about 0.3% by its stress, with any steps made between relaxations in fixed cells.", "The space group and the ground state are the bulk crystal's, as are the sizes of the errors in the later notes, though their warnings about the method hold for the layer too.", "The remaining notes are on the crystal's structure and ground state.", "The gap in r²SCAN+rVV10 is typically 20 to 30% too narrow, by our tests."], "caution": "Some of these results are doubtful; see the notes after them.", "values": {"exfoliation_energy_meV_per_Å2": 13.6, "exfoliation_energy_meV_per_atom": 12, "layer_band_gap_eV": 3.92, "layer_gap_is_direct": null, "layer_least_direct_gap_eV": 3.93, "layer_least_direct_gap_at": "Γ", "layer_band_gap_hse06_eV": 4.86, "layer_ionisation_energy_eV": 5.83, "layer_electron_affinity_eV": 1.91, "layer_magnetic_order": "none", "layer_thickness_between_outermost_nuclei_Å": 13.53, "layer_strain_when_freed_percent": {"least": -0.6, "greatest": 0.2}, "layer_spacing_in_the_crystal_Å": 12.32, "shortest_contact_between_layers_Å": 2.16}, "structure": {"free_layer": {"layer_group_in_its_standard_setting": "p-1", "cell": {"a": 6.961, "b": 10.109, "gamma": 104.5}, "columns": ["element", "x", "y", "height_Å"], "atoms": [["Sr", 0.8741, 0.6238, -1.455], ["Sr", 0.5698, 0.2126, -0.687], ["Sr", 0.0, 0.0, 0.0], ["Sr", 0.4302, 0.7874, 0.687], ["Sr", 0.1259, 0.3762, 1.455], ["H", 0.6202, 0.8457, -6.765], ["H", 0.2686, 0.8581, -6.706], ["H", 0.1075, 0.3067, -6.185], ["H", 0.3319, 0.5403, -6.094], ["H", 0.8113, 0.8642, -4.645], ["H", 0.1137, 0.8934, -4.546], ["H", 0.6548, 0.3623, -4.433], ["H", 0.992, 0.1835, -4.064], ["H", 0.4378, 0.6478, -3.915], ["H", 0.5622, 0.3522, 3.915], ["H", 0.008, 0.8165, 4.064], ["H", 0.3452, 0.6377, 4.433], ["H", 0.8863, 0.1066, 4.546], ["H", 0.1887, 0.1358, 4.645], ["H", 0.6681, 0.4597, 6.094], ["H", 0.8925, 0.6933, 6.185], ["H", 0.7314, 0.1419, 6.706], ["H", 0.3798, 0.1543, 6.765], ["C", 0.5521, 0.8622, -5.827], ["C", 0.355, 0.8692, -5.793], ["C", 0.1539, 0.355, -5.231], ["C", 0.2794, 0.4855, -5.181], ["C", 0.6603, 0.8743, -4.65], ["C", 0.2675, 0.8892, -4.587], ["C", 0.0881, 0.2861, -4.051], ["C", 0.339, 0.5468, -3.956], ["C", 0.7168, 0.433, -3.607], ["C", 0.5743, 0.8956, -3.434], ["C", 0.3766, 0.9027, -3.408], ["C", 0.1475, 0.3471, -2.821], ["C", 0.2731, 0.479, -2.767], ["C", 0.6898, 0.904, -2.171], ["C", 0.2796, 0.9247, -2.121], ["C", 0.0854, 0.2646, -1.594], ["C", 0.3277, 0.5537, -1.471], ["C", 0.6723, 0.4462, 1.471], ["C", 0.9146, 0.7354, 1.594], ["C", 0.7204, 0.0753, 2.121], ["C", 0.3101, 0.096, 2.171], ["C", 0.7269, 0.521, 2.767], ["C", 0.8525, 0.653, 2.821], ["C", 0.6233, 0.0973, 3.408], ["C", 0.4257, 0.1044, 3.434], ["C", 0.2832, 0.567, 3.607], ["C", 0.661, 0.4532, 3.956], ["C", 0.9119, 0.7139, 4.051], ["C", 0.7325, 0.1108, 4.587], ["C", 0.3397, 0.1257, 4.65], ["C", 0.7206, 0.5145, 5.181], ["C", 0.8461, 0.645, 5.231], ["C", 0.645, 0.1308, 5.793], ["C", 0.4479, 0.1378, 5.827], ["O", 0.8181, 0.5499, -3.884], ["O", 0.6781, 0.3886, -2.422], ["O", 0.8473, 0.8646, -2.179], ["O", 0.2732, 0.0448, -1.858], ["O", 0.912, 0.1897, -1.524], ["O", 0.2045, 0.8227, -1.388], ["O", 0.5008, 0.6262, -1.305], ["O", 0.6259, 0.9507, -1.122], ["O", 0.2123, 0.2687, -0.669], ["O", 0.1907, 0.5472, -0.606], ["O", 0.8093, 0.4528, 0.606], ["O", 0.7877, 0.7313, 0.669], ["O", 0.3741, 0.0493, 1.122], ["O", 0.4992, 0.3738, 1.305], ["O", 0.7955, 0.1772, 1.388], ["O", 0.0881, 0.8104, 1.524], ["O", 0.7268, 0.9552, 1.858], ["O", 0.1527, 0.1354, 2.179], ["O", 0.3219, 0.6115, 2.422], ["O", 0.1819, 0.4501, 3.884]], "relaxed_in": "r²SCAN+rVV10"}, "bulk_crystal": {"cell": {"a": 6.954, "b": 10.148, "c": 12.322, "alpha": 91.33, "beta": 89.66, "gamma": 104.2}, "sites": [["Sr", "1a", 0, 0, 0], ["Sr", "2i", 0.1247, 0.3787, 0.1169], ["Sr", "2i", 0.4315, 0.7898, 0.0553], ["H", "2i", -0.0242, 0.1832, 0.6701], ["H", "2i", 0.0758, 0.3114, 0.4973], ["H", "2i", 0.1111, 0.8757, 0.6317], ["H", "2i", 0.1901, 0.1529, 0.3756], ["H", "2i", 0.2644, 0.8266, 0.4574], ["H", "2i", 0.3052, 0.5359, 0.5063], ["H", "2i", 0.3699, 0.6419, 0.3557], ["H", "2i", 0.4303, 0.641, 0.6842], ["H", "2i", 0.3846, 0.1855, 0.5471], ["C", "2i", 0.0724, 0.285, 0.6711], ["C", "2i", 0.0831, 0.2616, 0.8699], ["C", "2i", 0.1298, 0.3547, 0.5759], ["C", "2i", 0.1406, 0.344, 0.7714], ["C", "2i", 0.2594, 0.4827, 0.5807], ["C", "2i", 0.2649, 0.8706, 0.6285], ["C", "2i", 0.2681, 0.4745, 0.7765], ["C", "2i", 0.2797, 0.92, 0.8279], ["C", "2i", 0.2963, 0.5719, 0.2898], ["C", "2i", 0.31, 0.1015, 0.1758], ["C", "2i", 0.3273, 0.5507, 0.8817], ["C", "2i", 0.3288, 0.5417, 0.6803], ["C", "2i", 0.3508, 0.8426, 0.5315], ["C", "2i", 0.3418, 0.1439, 0.3763], ["C", "2i", 0.3757, 0.892, 0.7238], ["C", "2i", 0.4262, 0.1151, 0.2782], ["C", "2i", 0.4519, 0.1642, 0.4712], ["O", "2i", 0.0888, 0.8146, 0.1245], ["O", "2i", 0.1521, 0.1408, 0.1759], ["O", "2i", 0.1918, 0.5473, 0.9528], ["O", "2i", 0.1948, 0.457, 0.3138], ["O", "2i", 0.205, 0.8214, 0.8887], ["O", "2i", 0.2115, 0.2677, 0.9442], ["O", "2i", 0.2736, 0.0406, 0.848], ["O", "2i", 0.3235, 0.6153, 0.1938], ["O", "2i", 0.3738, 0.0515, 0.091], ["O", "2i", 0.5008, 0.6222, 0.8942]], "relaxed_in": "r²SCAN+rVV10", "starting_structure": "a measured one from the Crystallography Open Database"}}, "ground_state": {"method": "r²SCAN+rVV10", "program": "dft", "energy_above_hull_meV_per_atom": 165, "magnetic_order": "none"}, "notes_on_the_results": {"notes": ["The layer's gap comes out indirect, with its valence top at Γ and its conduction bottom at k = (0.5, 0), but by under 0.1 eV, too little for the method to settle.", "In HSE06, by the DFT code, at the same positions and without spin–orbit coupling, the layer's gap is 4.86 eV, direct or nearly so. The crystal's gap in HSE06 is 4.66 eV."]}, "run_times": {"this_property": ["r²SCAN+rVV10 single point, 8 runs (77 atoms): from 20 s (36 k-points) to 29 s (12 k-points, cell with vacuum) on 16 vCPUs (AMD EPYC), summing to 3.3 min.", "r²SCAN+rVV10 relaxation in a fixed cell, 6 runs (77 atoms): from 41 s (12 k-points, cell with vacuum, 8 steps) to 81 s (12 k-points, cell with vacuum, 13 steps) on 16 vCPUs (AMD EPYC), summing to 6.0 min.", "r²SCAN+rVV10 single point with band energies, 2 runs (77 atoms, 12 k-points, cell with vacuum): 78 s (bands at 46 k-points) and 84 s (bands at 43 k-points) on 16 vCPUs (AMD EPYC).", "HSE06 single point with band energies, 2 runs (77 atoms): 39 s (8 k-points, bands at 3 k-points) and 61 s (6 k-points, bands at 2 k-points, cell with vacuum) on 32 vCPUs (AMD EPYC).", "Together these used 4.1 vCPU-hours."]}}